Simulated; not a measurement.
{"formula": "CuMg2AlSe4", "space_group": "I-42m", "property": "point defect", "of": {"defect": "Si on Al's site"}, "method": {"name": "r²SCAN supercell at one k-point, searched from several starting structures in PBEsol, corrected for its size, and set against HSE06's band edges", "program": "VASP 6.6.1, with our DFT code for the band edges and the permittivity, and pydefect 0.10.1 for the correction", "known_error": "Twenty donors' levels were 0.15 eV from measured ones on average, but the seven deeper than 0.1 eV were 0.4 off and the worst 1.4; formation energies were 0.5 eV off for Schottky and Frenkel pairs, nearly all in halides, and a like calculation of neutral oxygen vacancies was 0.8 eV off."}, "notes": ["Charges from +1 to −1 were calculated, in a supercell of 48 atoms whose images lie 10.8 Å apart. There, at one mean-value k-point, away from Γ, VASP relaxed twelve defect structures with PBEsol, and then, with r²SCAN, the best at each charge that the defect held. A relaxation stops, often at its first step in the second functional, once it is predicted to gain under 4 meV more in the first or 8 meV in the second, and that gain is counted. One that runs out of steps may have up to 50 meV left. The size correction (after Kumagai and Oba) uses a static permittivity of 7.5 to 7.7 by axis.", "The remaining notes are on the crystal's structure and ground state.", "r²SCAN puts Cu's and Ag's filled d levels too high, so such a compound's gap is typically 0.6 to 1.1 eV too narrow, and can close."], "caution": "Some of these results are doubtful; see the notes after them.", "values": {"host_band_gap_eV": 2.72, "stable_charges": [1, -1], "further_charges_may_be_stable": true, "transition_levels": [{"charges": "+1/-1", "above_valence_band_eV": 2.2, "below_conduction_band_eV": 0.52}], "formation_energy_with_fermi_level_at_valence_band_top_eV": {"+1": -0.5, "0": 1.71, "-1": 3.9}, "formation_energy_with_fermi_level_in_mid_gap_eV": 0.86, "growth_for_these_energies": {"favours_the_defect": "most", "chemical_potentials_from_elements_at_0_K_eV": {"Si": -0.53, "Al": -1.83}, "in_equilibrium_with": ["the phases into which the crystal would decompose, in its place", "elemental Cu", "solid MgSe from the Materials Project", "solid CuAlSe₂ from the Materials Project", "solid Mg₂SiSe₄ from the Materials Project"]}, "capture_of_a_carrier": {"charge_before": -1, "captures": "hole", "zero_phonon_line_eV": 2.19, "relaxation_energy_eV": 1.03, "mean_phonon_energy_meV": null, "huang_rhys_factor": null, "classical_barrier_to_nonradiative_capture_eV": null, "emission_peak_if_radiative_eV": 1.16, "emission_width_at_300_K_eV": 0.55}}, "structure": {"cell": {"a": 5.767, "c": 11.493}, "sites": [["Cu", "2a", 0, 0, 0], ["Mg", "4d", 0, 0.5, 0.25], ["Al", "2b", 0, 0, 0.5], ["Se", "8i", 0.2457, 0.2457, 0.3844]], "relaxed_in": "r²SCAN", "starting_structure": "a calculated one from the Alexandria database"}, "ground_state": {"method": "r²SCAN", "program": "our DFT code", "energy_above_hull_meV_per_atom": 18, "magnetic_order": "none"}, "notes_on_the_results": {"notes": ["Aligned by the mean electrostatic potential, HSE06's valence-band top lies 0.74 eV below r²SCAN's, and its conduction-band bottom 0.04 eV above r²SCAN's, whose gap is 1.94 eV with the supercell's settings. Unless it is said below, a deep level stays put while those edges move, so its depth changes by that edge's shift.", "The level (+1/−1) takes more than one electron at once, but there the charge 0 lies 0.01 eV higher, so near that a negative U isn't shown.", "At a charge of +1, it has 4 Se at 2.32 Å, where Al had 4 Se at 2.40 Å. At a charge of −1, it has 3 Se at 2.38 to 2.46 Å, 1 Cu at 2.86 Å and 1 Mg at 2.91 Å, where Al had 4 Se at 2.40 Å (of which 1 Se is now 3.92 Å away), and lies 1.6 Å off the site.", "These energies put the crystal 18 meV per atom above its competing phases of other formulas, which is within the functional's error, so it is taken as level with them, which narrows the chemical potentials' range or fixes them.", "At a charge of −1 the defect can capture a hole from the valence-band top, which frees 2.19 eV. The atoms then rearrange, by 8.9 amu^½ Å in mass-weighted distance, and give 1.03 eV to phonons, so the emission peaks at 1.16 eV. Of that relaxation, 0.08 eV is the correction for the cell's size, mostly for the ions' polarisation beyond it. The motion and its forces are only those within the cell. An atom moves by 1.5 Å or more, so that distance is too long if a like site lies nearer. By the forces that set off that motion, the phonons' mean energy is 13 meV, and so the Huang–Rhys factor is 79. That makes the band 0.27 eV wide at half its height in the cold, and 0.55 eV at 300 K. The two states' parabolas cross 0.32 eV up, which is the classical barrier to capture without light. Any error in HSE06's gap passes into these energies. This capture is at the level (0/−1), 2.19 eV above the valence-band top and 0.53 eV below the conduction-band bottom. That isn't among the levels above, since the state at a charge of 0 misses being stable by 0.01 eV where it comes nearest. In that state, with one unpaired electron and 62% of the atoms' spin on one Si and two Se, it has 4 Se at 2.44 Å, where Al had 4 Se at 2.40 Å. One pair of parabolas doesn't describe so long a move, so the phonons' energy, the Huang–Rhys factor and the barrier can't be trusted. In our tests in GaN, this method's emission peaks were 0.15 to 0.9 eV too low.", "These further numbers aren't settled. At a charge of 0 the search for a trapped electron found one that is bound by 0.89 eV, but only 24% of it lies on its leading atom. The distortion that traps the electron costs 0.57 eV, so that its light would peak at 1.25 eV.", "With the Fermi level less than 0.50 eV above the valence-band top its energy is below zero, so it would form until it had pushed the Fermi level back.", "Only the nearest neighbours are listed, so longer bonds may be left out. HSE06 often makes so wide a gap too narrow, by a few tenths of an eV or, in the widest, by over 2 eV, so levels may lie further from one edge or both than is given, and one just inside the true gap may be missed. The edges' error also passes into the formation energies of charged states, and of those with a shallow or localised carrier."]}, "run_times": {"this_property": ["Our DFT code, r²SCAN single point (8 atoms, 75 k-points): 10 s on 4 vCPUs (AMD EPYC).", "Our DFT code, HSE06 single point with band energies (8 atoms, 75 k-points, bands at 2 k-points): 40 s on 16 vCPUs (AMD EPYC).", "Our DFT code, r²SCAN single point with band energies (8 atoms, 5×5×5 k-mesh, bands at 4 k-points): 11 s on 4 vCPUs (AMD EPYC).", "Our DFT code, r²SCAN DFPT Γ-point phonons, permittivity and Born charges with their ground state (8 atoms, 75 k-points, further k-points of its own for the field's response): 34 s on 16 vCPUs (AMD EPYC).", "pydefect, finite-size charge corrections, 17 runs: 2 to 3 s each on 4 vCPUs (AMD EPYC), summing to 46 s.", "Its runs, timed or not, include those on the perfect crystal, and any on an element, but not those behind its hull of competing phases."]}}